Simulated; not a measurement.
{"formula": "Li2NiP2S6", "space_group": "P312", "property": "refractive index and optical absorption", "method": {"name": "r²SCAN by independent particles, moved to HSE06's gap, without excitons, local fields, phonons or spin–orbit coupling", "program": "dft", "known_error": "We have no test on magnets, and in our tests on 54 other crystals with direct gaps over 1.2 eV, it missed the refractive index measured below the gap by 3% on average."}, "notes": ["In a magnet one shift for all transitions is crude, and those within an ion's own shell, which colour many such crystals, are missing.", "HSE06 can open a false gap in a magnetic chalcogenide, pnictide or intermetallic compound of V, Cr, Fe, Co or Ni that is really a metal, or make a real gap far too wide: in one of our tests three times the measured one.", "The onsets share the error of HSE06's gap. In our tests on 44 magnetic insulators of 3d metals, HSE06 missed the measured gap, mostly an edge of absorption, by 0.7 eV on average, and was usually too wide.", "The remaining notes are on the crystal's structure and ground state.", "r²SCAN can choose the wrong magnetic order, or give one to a crystal that really has none."], "caution": "The crystal's structure or ground state is in some doubt; see the notes after the results.", "structure": {"cell": {"a": 5.959, "c": 6.72}, "sites": [["Li", "1a", 0, 0, 0], ["Li", "1d", "1/3", "2/3", 0.5], ["Ni", "1b", 0, 0, 0.5], ["P", "2i", "2/3", "1/3", 0.3359], ["S", "6l", 0.3269, 0.0089, 0.2671]], "relaxed_in": "r²SCAN", "starting_structure": "a calculated one from the Alexandria database"}, "values": {"refractive_index_at_long_wavelengths": 2.34, "electronic_permittivity": 5.49, "refractive_index_at_589_nm": 2.46, "refractive_index_at_589_nm_by_polarisation": {"across c": 2.57, "along c": 2.22}, "birefringence_at_long_wavelengths": 0.304, "birefringence_at_589_nm": 0.353, "abbe_number": 14, "onset_of_direct_absorption_at_1_per_μm_eV": 3.01, "onset_above_band_gap_eV": 0.2, "onset_of_direct_absorption_at_10_per_μm_eV": 3.42, "direct_absorption_at_589_nm_per_μm": 0, "efficiency_of_an_ideal_solar_cell_0.5_μm_thick_by_direct_absorption_percent": 4.7}, "ground_state": {"method": "r²SCAN", "program": "dft", "energy_above_hull_meV_per_atom": 7, "magnetic_order": "antiferromagnetic"}, "notes_on_the_results": {"notes": ["Every transition is moved up by 1.22 eV, which makes the least direct gap 2.81 eV, as in HSE06. That is also its band gap.", "The transition across r²SCAN's least direct gap is weak: its Kane energy 2|p|²/m is 0.03 eV, as a mean over polarisations (0.00 across c and 0.10 along c). The first transition at that point whose mean Kane energy is 1 eV or more lies 1.94 eV higher.", "Some polarisation reaches 1 per μm at 2.83 eV, and at 3.04 eV all of them do, a spread of 0.21 eV. By axis, it is first reached at 3.04 eV across c and 2.83 eV along c. In between, the strongest absorption falls back to 1.5 per μm, at 3.03 eV.", "Up to 10 eV, the mean ε₂, smoothed by 0.1 eV, has peaks of 2.1 at 3.6 eV and 8.5 at 6.8 eV.", "Sunlight (AM1.5G) offers 3.0 mA/cm² above the band gap of 2.81 eV, of which a film 500 nm thick on a mirror, with no reflection at its front, absorbs 2.0. With only the radiative loss of a perfect absorber with that gap, a film's efficiency would be 4.7%.", "The remaining notes are on the crystal's structure and ground state.", "Without a U, the gap in r²SCAN of a compound with moments on an open d shell can be several times too narrow."]}, "run_times": {"this_property": ["HSE06 single point with band energies (22 atoms, 32 k-points, bands at 3 k-points, spin-polarised): 2.5 min on 16 vCPUs (Intel Xeon).", "r²SCAN single point with independent-particle optics (22 atoms, 147 k-points, 161 bands, k·p interpolation between the k-points, spin-polarised): 96 s on 16 vCPUs (Intel Xeon).", "r²SCAN single point with independent-particle optics (22 atoms, 147 k-points, 1 k-point for the optics, 45 empty bands, spin-polarised): 15 s on 16 vCPUs (AMD EPYC).", "Together these used 69 vCPU-minutes."]}}